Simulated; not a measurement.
{"formula": "Y2AgAu3Al4", "space_group": "P-4m2", "property": "surface energy and work function", "of": {"face": "(1 0 0)", "terminations": ["YAgAuAl2, with YAu2Al2 at 2.14 Å beneath it as cut", "YAu2Al2, with YAgAuAl2 at 2.14 Å beneath it as cut"]}, "method": {"name": "r²SCAN on a slab", "program": "dft", "known_error": "In our r²SCAN tests, work functions were 0.2 eV too low on average and up to 0.7 (37 faces of 16 crystals), and five elements' mean surface energies within 21% of measurement; compounds' are untested."}, "notes": ["The surface stress is rough: in our test on one face of a metal, it went from 0.8 to 1.9 N/m with the mesh and the thickness.", "The cut breaks 13.2 Y–Al (3.28 to 3.40 Å), 11.0 Y–Au (3.27 to 3.41 Å), 6.6 Au–Al (2.57 Å), 4.4 Ag–Au (3.03 Å), 4.4 Al–Al (3.03 Å), 2.2 Ag–Al (2.57 Å) and 2.2 Y–Ag (3.41 Å) bonds per nm², for the two new faces together.", "The slab's two sides differ, so its energy and stress are their means, and any pair of numbers is in the order of the terminations.", "The slab is bare and stoichiometric. A learned potential (PET-OMat) chose its cut and starting positions, from which r²SCAN relaxed it, with its middle held. A reconstruction may have been missed, and no other thickness was tried.", "The values leave out spin–orbit coupling."], "structure": {"cell": {"a": 4.289, "c": 10.596}, "sites": [["Y", "2g", 0, 0.5, 0.2508], ["Ag", "1a", 0, 0, 0], ["Au", "1b", 0.5, 0.5, 0], ["Au", "2g", 0, 0.5, 0.6336], ["Al", "1c", 0.5, 0.5, 0.5], ["Al", "1d", 0, 0, 0.5], ["Al", "2g", 0, 0.5, 0.8659]], "relaxed_in": "r²SCAN", "starting_structure": "a calculated one from the Alexandria database", "slab": {"atoms": 30, "thickness_A": 12.9, "surface_cell": {"a": 4.29, "b": 10.6, "gamma": 90.0}}}, "values": {"mean_surface_energy_J_per_m2": 1.42, "work_function_eV": [4.26, 4.27], "mean_tensile_surface_stress_averaged_over_directions_N_per_m": 1.3, "outer_atoms_move_out_from_slab_middle_A": [{"Y": -0.27, "Ag": 0.0, "Au": -0.04, "Al": 0.09}, {"Y": -0.24, "Au": -0.08, "Al": {"least": 0.08, "greatest": 0.2}}]}, "ground_state": {"method": "r²SCAN", "program": "dft", "energy_above_hull_meV_per_atom": 0, "magnetic_order": "none"}, "run_times": {"this_property": ["The learned potential PET-OMat, first guess at the structure, which DFT may not use (10 atoms): 8 s on 4 vCPUs (AMD EPYC).", "The learned potential PET-OMat, screening and relaxations of candidate slabs, 3 runs (at most 112 atoms): from 28 s (1 face) to 6.7 min (12 faces) on 16 vCPUs (AMD EPYC), summing to 7.7 min.", "r²SCAN relaxation in a fixed cell, 4 runs (cell with vacuum): from 21 s (10 atoms, 81 k-points, 4 steps) to 97 s (40 atoms, 18 k-points, 5 steps) on 16 vCPUs, summing to 3.6 min.", "r²SCAN single point, 7 runs: from 12 s (10 atoms, 1,183 k-points) to 66 s (30 atoms, 78 k-points, cell with vacuum) on 16 vCPUs, summing to 4.1 min.", "r²SCAN single point (10 atoms, 169 k-points, cell with vacuum): 25 s on 4 vCPUs (AMD EPYC).", "Together these used 4.1 vCPU-hours.", "These runs were for 4 cuts of its faces together."]}}